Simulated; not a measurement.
{"step": "SiH3N(CH3)2* → N(CH3)2* + SiH3*", "covered_by": "Ta*, 27 in the cell, or 17.7 a nm²", "face": "TaSi₂(10-12)", "about": "Part of a network of reactions for the thermal atomic layer deposition of TaSi2 on itself. The slab was cut from the crystal at rev-vdW-DF2's lattice (a = 4.800, c = 6.586 Å), and is 7.6 Å thick, with its lowest 52% of atoms held and Si outermost. In rev-vdW-DF2 it had the lowest surface energy of 24 endings of 6 low-index faces that aren't polar, each in its smallest cell, at chemical potentials midway between those of the film's equilibria with its two neighbouring solids. In rev-vdW-DF2's tests of this slab with Cl, CO and an adatom, a finer k-mesh than the energies' moved an energy of adsorption by up to 0.009 eV (0.6%), a wider cell (where the site was the same) by 0.01 eV (0.7%), and more held layers by 0.06 eV (3.8%), where the percentages are of those energies' mean size.", "method": "Plane-wave PAW DFT in our DFT code. rev-vdW-DF2 made the structures and vibrations, from starts that learned potentials proposed, and r²SCAN+rVV10, optB88-vdW and RPBE are single points on those structures. optB88-vdW is close kin to rev-vdW-DF2, so their agreement shows little. RPBE has no dispersion, so it binds large fragments too weakly, to the slab and to each other. A star marks what is adsorbed. Energies are electronic, with no zero-point energy unless they say so. PET-MAD ran with D3 dispersion. The slab is Ta27Si60, with its lowest 45 atoms held, in a cell of 1.53 nm² by 27.5 Å, with a dipole correction. Its k-mesh is 2×2 shifted for structures and 3×3 shifted for energies, which are extrapolated from a Gaussian smearing of 0.2 eV. Each energy had a search for lower electronic states. rev-vdW-DF2's also tested for a magnet, and the other methods have spin only where it found one. In a bond or a structure the slab's atoms are marked (s) and the layer's (l), and z is from the slab's highest atom under the layer alone. Atoms count as bonded within 1.22 times the sum of their covalent radii plus 0.1 Å, and hollows of different stacking aren't told apart. Wavenumbers are with the slab held still, so by the reduced mass the stretch of a bond to one of its atoms is too low, by up to about half where that atom is much the lighter. The layer is held still too, so the stretch of a heavy atom's bond to one of its light atoms can be several times too low. The layer serves as the surface. Its atoms stay near their places in the lowest arrangement found in which all touch the slab, and none of the slab's moves by over about 1.8 Å. Each energy is taken against that layer alone. Whatever the equation names is added to the whole layer. Whether such a layer would form, or last at a process's temperature, isn't tested here. Each reactant and product is at its lowest found, in a cell of its own with the whole layer.", "the_layer_alone_in_rev-vdW-DF2": {"copies_by_their_bonds": {"Ta to 1 Si": 9, "Ta to 3 Si and 1 Ta": 4, "Ta to 3 Si and 2 Ta": 3, "Ta to 2 Si and 1 Ta": 3, "Ta to 4 Si and 3 Ta": 3, "Ta to 5 Si and 2 Ta": 3, "Ta to 2 Si": 2}, "contacts_of_bonding_length_between_copies": {"Ta–Ta": 88}, "it_rebuilds_the_face": "It moves atoms of the slab by up to about 1.7 Å."}, "search": "The learned potential PET-MAD began 18 scans and 40 guesses with the bonds half made, and refined the lowest. DFT tried 3 of its lowest paths, and a lower one may exist. Moves between sites are taken to be faster than the step.", "known_errors": ["Against 15 barriers of small molecules on Ru, Rh, Ir and NiAl, derived from measurements (three are those of functionals that match molecular beams, one of them RPBE), the mean absolute error was 0.41 eV (46% of the mean size) in rev-vdW-DF2, 0.50 (55%) in r²SCAN+rVV10, 0.35 (39%) in optB88-vdW and 0.16 (18%) in RPBE. On average rev-vdW-DF2 put the 7 from the gas 0.56 eV (77%) too low, the 5 splittings on the surface 0.29 eV (31%) too low and the 3 recombinations 0.28 eV (22%) too high. In rev-vdW-DF2, 29 differences between them of over 0.2 eV (0.87 on average) were 58% off, and 86% had the right sign. So rev-vdW-DF2 missed our pass mark (0.2 eV and 25%, with differences under 50% off and 85% right in sign). RPBE met it. Trends between faces are barely tested. No measured case had a halogen, a precursor or a large ligand, or was on Mo or a silicide.", "That check is of clean faces. Among spectators only two values were checked, water's binding among O on Ru and CO's barrier to burning among O on Rh (with 0.44 of a layer, against the measured 0.5), and the mean absolute error was 0.18 eV (20% of the mean size) in rev-vdW-DF2, 0.33 (37%) in r²SCAN+rVV10, 0.18 (21%) in optB88-vdW and 0.27 (30%) in RPBE. These are too few for a pass.", "A lower arrangement may exist. A fragment that is no step's reactant has seldom had such a start.", "Of 161 random states and tops on covered faces, a search twice as long from another seed found one lower by over 0.1 eV for 29 (18%), by 1.12 eV at most, and only a higher one for 25. It found one for 1 of the 2 that had none.", "In 14 random cases with no spin in the narrower cells, VASP's r²SCAN+rVV10 gave the saddles' heights over their two ends within 0.008 eV of this program's on average (1.0% of their mean size), and 0.04 eV at worst."], "outcome": "The top is a saddle that was converged on DFT's forces, with a negative curvature along its mode. DFT relaxations from its two sides gave the structures before and after it. Those could stop at 0.05 eV/Å, so either may be a shelf and no true minimum.", "top_above_the_reactants_eV": {"covered": {"rev-vdW-DF2": 0.19, "r²SCAN+rVV10": 0.16, "optB88-vdW": 0.25, "RPBE": 0.25, "range": "0.09 eV, 42% of their mean size (0.09 eV without RPBE)"}}, "top_above_the_free_molecule_eV": {"covered": {"rev-vdW-DF2": -3.38, "r²SCAN+rVV10": -3.81, "optB88-vdW": -3.3, "RPBE": -2.45, "range": "1.36 eV, 42% of their mean size (0.51 eV without RPBE)", "signs": "agree"}, "clean": {"rev-vdW-DF2": -1.36, "r²SCAN+rVV10": -1.46, "optB88-vdW": -1.17, "RPBE": -0.17}}, "rise_of_the_top_from_the_clean_face_eV": {"rev-vdW-DF2": -2.03, "r²SCAN+rVV10": -2.35, "optB88-vdW": -2.13, "RPBE": -2.28, "range": "0.32 eV, 15% of their mean size (0.32 eV without RPBE)", "signs": "agree"}, "rates": {"about": "By transition-state theory, at kT/h over the highest in free energy of the top and the two sides, with no tunnelling, diffusion or count of equivalent paths. Where two fragments meet, a constant is per site, and is to be multiplied by both coverages. The adsorbate's atoms vibrate harmonically on a rigid slab, with imaginary modes and those under 50 cm⁻¹ raised to that, which understates the entropy of what is loosely bound. They leave out the layer's own vibrations and the entropy of its arrangements. The products apart have no energy here, so no rise to them is counted.", "°C": [200, 300, 400], "forward": {"rev-vdW-DF2_zero_point_change_to_the_top_eV": -0.06, "rev-vdW-DF2_prefactor_over_the_top_at_300_°C_per_s": "1.2e+13", "log10_rate_constant_per_s": {"rev-vdW-DF2": [11.6, 11.9, 12.1], "r²SCAN+rVV10": [11.9, 12.1, 12.3], "optB88-vdW": [11.0, 11.4, 11.7], "RPBE": [10.9, 11.4, 11.7], "range": [1.0, 0.7, 0.6], "range_without_RPBE": [0.9, 0.7, 0.6]}}, "from_the_gas": {"about": "Of an ideal gas that is trapped at every collision, and then either leaves or takes this step, on 15 sites a nm².", "collisions_per_site_and_s_at_10_Pa": [9300.0, 8500.0, 7800.0], "log10_chance_per_collision": {"rev-vdW-DF2": [0.0, 0.0, 0.0], "r²SCAN+rVV10": [0.0, 0.0, 0.0], "optB88-vdW": [0.0, 0.0, 0.0], "RPBE": [0.0, 0.0, 0.0], "range": [0.0, 0.0, 0.0], "range_without_RPBE": [0.0, 0.0, 0.0]}}}, "in_rev-vdW-DF2": {"apart": {"SiH3N(CH3)2*": "N to 1 Ta; Si to 4 Ta; H to 1 Ta (×2)", "SiH3*": "Si to 3 Ta; H to 1 Ta (×2)"}, "along_the_path": {"before": {"eV_against_the_top_on_the_structures_mesh": -0.22, "parting_N5–Si10_Å": 1.9, "bonded": "N to 1 Ta; Si to 4 Ta; H to 1 Ta (×2)"}, "top": {"eV_against_the_top_on_the_structures_mesh": 0.0, "parting_N5–Si10_Å": 2.44, "bonded": "N to 1 Ta; Si to 4 Ta; H to 1 Ta (×2)"}, "after": {"eV_against_the_top_on_the_structures_mesh": -1.07, "parting_N5–Si10_Å": 3.8, "bonded": "N to 2 Ta; Si to 4 Ta; H to 3 Ta; H to 1 Ta"}}, "at_the_top": {"bonds_to_the_slab_Å": {"N5–Ta(l)": [2.07], "Si10–Ta(l)": [2.58, 2.59, 2.87, 2.88], "H11–Ta(l)": [1.91], "H13–Ta(l)": [1.9]}, "own_bonds_Å": {"C1–N5": 1.46, "N5–C6": 1.47, "Si10–H11": 1.73, "Si10–H12": 1.5, "Si10–H13": 1.71}, "bader_charge_e": -1.22, "bader_charges_e": {"C1": 0.31, "N5": -1.17, "C6": 0.31, "Si10": 1.09}, "work_function_eV": {"the_layer_alone": 4.36, "with_it": 4.07}, "wavenumbers_cm-1": "163i 72 114 118 184 197 219 248 249 294 353 490 495 574 648 681 909 1025 1044 1060 1109 1116 1189 1220 1380 1401 1419 1428 1435 1446 1467 1483 2110 2879 2889 2928 2937 3002 3019", "structure_Å": "C1 0.00 0.00 4.93; H2 -0.41 0.65 4.14; H3 -0.80 -0.69 5.25; H4 0.29 0.62 5.79; N5 1.15 -0.76 4.42; C6 1.70 -1.63 5.46; H7 0.93 -2.35 5.80; H8 2.56 -2.19 5.08; H9 2.02 -1.03 6.34; Si10 2.89 0.86 3.89; H11 3.91 -0.53 4.02; H12 2.88 1.12 5.37; H13 1.60 1.92 3.56; Ta(l) 1.45 -1.13 2.41; Ta(l) 4.16 -0.54 2.13; Ta(l) 4.70 2.35 2.23; Ta(l) 2.08 2.01 1.72"}}, "notes": ["Past the top further bonds part, to give N(CH3)2* + SiH2* + H*, so the path doesn't end at the equation's products."], "doubts": ["Some of these results are doubtful; see the notes after them."], "notes_on_the_results": {"doubts": ["In rev-vdW-DF2 1 of 5 starts of SiH3N(CH3)2* didn't stay as they were. The lowest of those became SiH2N(CH3)2* + H*, 0.24 eV below the given state, which may be short-lived.", "On PET-MAD 74 of 112 starts of SiH3N(CH3)2* broke up, so it may split as it lands. Its state is only the lowest that stayed whole.", "In rev-vdW-DF2 1 of 5 starts of SiH3* didn't stay as they were. The lowest of those became 3 H* + Si*, 2.56 eV below the given state, which may be short-lived."]}, "run_times": ["a search for a fragment's layers with the learned potential PET-MAD (117 atoms): 2,686 s on 16 vCPUs (AMD EPYC).", "anneals by molecular dynamics, and relaxations with a learned potential, and not DFT (114 atoms): 105 s on one shared H100.", "relaxations with a learned potential, and not DFT (114 atoms): 2 s on one shared H100.", "rev-vdW-DF2 relaxation of a slab in our DFT code, 5 runs (114 atoms): 230 to 516 s each on 16 vCPUs (AMD EPYC, Intel Xeon).", "rev-vdW-DF2 single point on a slab in our DFT code, with a search for lower electronic states, 2 runs (114 atoms): 65 to 702 s each on 16 vCPUs (AMD EPYC).", "a search for a fragment's poses with the learned potential PET-MAD (127 atoms): 1,540 s on 16 vCPUs (AMD EPYC).", "a search for a step's saddles with the learned potential PET-MAD (127 atoms): 1,721 s on 16 vCPUs (Intel Xeon).", "rev-vdW-DF2 search for a saddle and its ends in our DFT code, with the learned potential PET-MAD choosing the steps (127 atoms): 8,165 s on 16 vCPUs (Intel Xeon).", "a run of our DFT code that needed more memory, 2 runs (114 to 127 atoms): 266 to 277 s each on 16 vCPUs (AMD EPYC).", "rev-vdW-DF2 single point on a slab in our DFT code, with a search for lower electronic states, 2 runs (114 to 127 atoms): 350 to 635 s each on 32 vCPUs (AMD EPYC, Intel Xeon).", "r²SCAN+rVV10 single point on a slab in our DFT code, with a search for lower electronic states, 2 runs (114 to 127 atoms): 568 to 786 s each on 16 vCPUs (Intel Xeon).", "optB88-vdW single point on a slab in our DFT code, with a search for lower electronic states, 2 runs (114 to 127 atoms): 466 to 545 s each on 16 vCPUs (Intel Xeon).", "RPBE single point on a slab in our DFT code, with a search for lower electronic states, 2 runs (114 to 127 atoms): 144 to 189 s each on 16 vCPUs (AMD EPYC).", "rev-vdW-DF2 force constants of an adsorbate by finite differences in our DFT code, 3 runs (127 atoms): 1,436 to 3,601 s each on 16 vCPUs (Intel Xeon)."]}